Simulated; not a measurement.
{"formula": "VRhZn", "space_group": "P4/nmm", "property": "orbital make-up of the electronic states", "method": {"name": "r²SCAN, with Löwdin's projections of the states", "program": "our DFT code", "known_error": "In our tests on 61 crystals, our DFT code and VASP agreed within 0.05 eV on a centre and 1 point on a share nine times in ten, but another choice of orbitals often changes a share by 10 to 60% of itself, and typically moves a centre by 0.1 eV, or by 0.3 for an early metal's d and 0.7 for a metal's p."}, "notes": ["Our DFT code projects the states on free atoms' orbitals, made orthogonal by Löwdin's method, and our own script averages over energy, so counts and shares are approximate.", "A shell's centre is the mean energy of the middle 80% of its filled states, over all its element's atoms, and its marks are the means around their 10% and 90% points. Its count includes its share of the bonds, so a formally empty shell has one too.", "In our tests against measurement (in arXiv:1505.05245 and arXiv:2007.11150), r²SCAN put the d states of Zn and Cd 1.6 to 3.2 eV too high.", "Energies are from the Fermi level, and states are counted down to −12 eV, or −17 for V 3d and Zn 3d. A shell may have gaps between its marks, so its centre is a mean and needn't be a level. Weight in a distant band can pull a mark far out, and the centre too.", "Densities of states are of both spins, and are converged to about 5%, except beside narrow peaks and in dips. Those at the Fermi level are averaged over about 0.1 eV, so beside a steep edge they take in its tail.", "The rest of the states lies in shells that aren't named, such as most elements' outer s, or in no orbital, as between the atoms. Most metals' empty p shells aren't projected on, so their neighbours' counts and shares take in part of that weight."], "structure": {"origin_choice": 2, "cell": {"a": 2.972, "c": 9.097}, "sites": [["V", "2c", 0.25, 0.25, 0.0837], ["Rh", "2c", 0.25, 0.25, 0.7579], ["Zn", "2c", 0.25, 0.25, 0.4162]], "relaxed_in": "r²SCAN", "starting_structure": "a guess, made by putting other elements into another crystal's structure, and relaxing or resizing it with learned potentials"}, "values": {"filled_shells": {"V 3d": {"electrons_per_atom": 3.9, "centre_eV": -2.48, "lower_mark_eV": -4.6, "upper_mark_eV": -0.7}, "Rh 4d": {"electrons_per_atom": 8.4, "centre_eV": -3.58, "lower_mark_eV": -5.4, "upper_mark_eV": -1.8}, "Zn 3d": {"electrons_per_atom": 10.0, "centre_eV": -7.92, "lower_mark_eV": -8.5, "upper_mark_eV": -7.3}}, "states_at_the_fermi_level_per_eV_per_atom": 0.47, "mean_states_per_eV_per_atom_in_ranges_from_the_fermi_level": {"−1.5 to 0 eV": 0.48, "−0.3 to 0 eV": 0.26, "0 to 0.3 eV": 1.03, "0 to 1.5 eV": 1.11}, "shares_at_the_fermi_level_percent": {"V 3d": 63, "Rh 4d": 26, "the rest": 11}, "states_at_the_fermi_level_per_eV_per_atom_of_its_element": {"V 3d": 0.89, "Rh 4d": 0.37, "Zn 3d": 0.003}}, "ground_state": {"method": "r²SCAN", "program": "our DFT code", "energy_above_hull_meV_per_atom": 6, "magnetic_order": "none"}, "notes_on_the_results": {"notes": ["Within 1.5 eV of the Fermi level the density of states, per eV and atom and averaged over about 0.1 eV, is highest (1.41) at +0.95 eV. Within 1.5 eV of the Fermi level it is lowest (0.19) at −0.35 eV."]}, "run_times": {"this_property": ["Our DFT code, r²SCAN single point with density of states (6 atoms, 576 k-points, 3,872-point k-mesh for the density of states): 35 s on 4 vCPUs (AMD EPYC)."]}}